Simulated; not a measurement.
{"formula": "Sc5CoBi2", "space_group": "Pbam", "property": "relaxed structure and formation energy", "method": {"name": "r²SCAN", "program": "dft", "known_error": "On magnetic metals in our tests, it missed measured formation enthalpies by 0.08 eV per atom and volumes by 2% on average. Its competing phases and elements may have used any of our builds. Put on one zero, their energies agreed within 0.13 meV per atom in nine of ten, but about one magnetic run in fifty ended in another state."}, "notes": ["A learned potential took the relaxation's first steps, and DFT finished it. No distortion of lower symmetry was looked for, except any that an order of spins or orbitals brings, so the crystal may be unstable against one.", "The values with spin–orbit coupling rest on a further run, with no atom moved and the spins started along c. All the others leave it out. In our tests on four compounds of Pb, formation energies lay 0.12 eV per atom below measured enthalpies on average without the coupling, and 0.03 below with it.", "The hull is built from a list of measured and predicted phases of these elements, in the same method. Most of those were relaxed by a learned potential and then loosely by DFT, which in a few left the potential's cell as it was.", "In our tests the cohesive energies of 22 transition metals missed by 0.4 eV per atom on average, and a compound carries its elements' errors in proportion.", "Without spin–orbit coupling, which lowers free atoms of Tl, Pb, Bi and Po, the cohesive energy is too high.", "The states at the Fermi level are averaged over about 0.1 eV.", "A label such as Sc1 counts that element's sites, in the structure's order.", "The formation energy is relative to hcp Sc (ferromagnetic in r²SCAN, unlike the real metal; the moments lower that metal by about 40 meV per Sc atom), ferromagnetic fcc Co (lower in r²SCAN than its usual form) and rhombohedral Bi.", "Our list of phases has no other structure of this formula, so none was compared.", "r²SCAN puts the magnetic metals Cr, Fe and Co too low in energy beside many of their compounds, so one that has been made can seem unstable, most of all where that element is among its competing phases. In our tests, the formation energies of CoSb, Co₂P, Zr₂Co, HfCo₂, FeGe, FeSi and Cr₃Si lay about 0.1 to 0.2 eV per atom above measured ones, but those of Pt's alloys with Cr or Fe (CrPt₃, FePt, FePt₃ and Fe₃Pt) lay about as far below."], "caution": "Some of these results are doubtful; see the notes after them.", "values": {"formation_energy_eV_per_atom": -0.539, "energy_above_hull_meV_per_atom": 30, "cohesive_energy_eV_per_atom": 4.22, "band_gap_eV": 0.0, "states_at_fermi_level_per_eV_per_atom": 0.43, "unenhanced_sommerfeld_coefficient_mJ_per_K2_per_mol_of_atoms": 1.01, "density_g_per_cm3": 6.35, "volume_Å3_per_atom": 22.93, "magnetic_order": "ferromagnetic", "kind_of_order_is_decided_in_this_method": false, "net_moment_μB_per_formula_unit": 0.05, "formation_energy_with_spin_orbit_eV_per_atom": -0.518, "band_gap_with_spin_orbit_eV": 0.0, "states_at_fermi_level_with_spin_orbit_per_eV_per_atom": 0.42, "dimensions_of_bonding": 3, "is_polar": false, "nearest_neighbours_Å": {"Sc–Co": 2.33, "Sc–Bi": 2.98}, "neighbours": {"Sc1": "4 Bi at 2.98 Å and 6 Sc (4 at 3.29 and 2 at 3.47 Å)", "Sc2": "1 Co at 2.33 Å, 4 Bi (2 at 3.06 and 2 at 3.10 Å) and 5 Sc (2 at 3.44, 1 at 3.47 and 2 at 3.53 Å)", "Sc3": "2 Co at 2.59 Å (111° apart), 7 Sc at 2.96 to 3.53 Å and 3 Bi (1 at 3.19, 1 at 3.20 and 1 at 3.30 Å)", "Co": "6 Sc (2 at 2.33 and 4 at 2.59 Å) [octahedron, uneven bonds, angles 69 to 111°]", "Bi": "9 Sc at 2.98 to 3.30 Å"}, "lowest_mixture_of_other_formulas": [{"formula": "Sc2Bi", "space_group": "P4/nmm", "share_of_atoms": 0.75, "formation_energy_eV_per_atom": -0.66, "structure_is_by_analogy": true}, {"formula": "ScCo", "space_group": "Pm-3m", "share_of_atoms": 0.25, "formation_energy_eV_per_atom": -0.295, "structure_is_from": "the Materials Project"}], "energy_above_that_mixture_meV_per_atom": 30}, "structure": {"cell": {"a": 7.446, "b": 11.555, "c": 4.264}, "sites": [["Sc", "2a", 0, 0, 0], ["Sc", "4g", 0.1303, 0.3167, 0], ["Sc", "4h", 0.1767, 0.5582, 0.5], ["Co", "2c", 0, 0.5, 0], ["Bi", "4h", 0.0669, 0.825, 0.5]], "relaxed_in": "r²SCAN", "before_relaxation": {"source": "a calculated one from the Alexandria database", "space_group": "Pbam", "cell": {"a": 7.46, "b": 11.623, "c": 4.265}, "sites": [["Sc", "2a", 0, 0, 0], ["Sc", "4g", 0.1322, 0.3142, 0], ["Sc", "4h", 0.178, 0.5587, 0.5], ["Co", "2c", 0, 0.5, 0], ["Bi", "4h", 0.0682, 0.8243, 0.5]]}}, "notes_on_the_results": {"notes": ["Its moments are too faint for the states to be ranked, so the kind of order isn't decided.", "DFT often gives a metal weak moments that the real one lacks, so this one's may not be real."]}, "run_times": {"relaxation_and_ground_state": ["The learned potential PET-OMat, first guess at the structure, which DFT may not use (16 atoms): 8 s on 4 vCPUs (Intel Xeon).", "r²SCAN single point, 2 runs (16 atoms): 23 s (120 k-points, light settings) and 28 s (30 k-points, spin-polarised) on 4 vCPUs (AMD EPYC).", "r²SCAN single point, 10 runs (spin-polarised): from 11 s (16 atoms, 120 k-points, light settings) to 1.7 min (32 atoms, 72 k-points, light settings) on 16 vCPUs (AMD EPYC), summing to 6.5 min.", "r²SCAN relaxation, 2 runs (16 atoms, 120 k-points, spin-polarised, 6 steps): 55 to 96 s each on 16 vCPUs (AMD EPYC).", "r²SCAN single point with band energies (16 atoms, 240 k-points, bands at 126 k-points, spin-polarised): 87 s on 16 vCPUs (AMD EPYC).", "r²SCAN single point with density of states, 2 runs (16 atoms, 72 k-points, 576-point k-mesh for the density of states, spin-polarised): 48 to 59 s each on 16 vCPUs (AMD EPYC).", "r²SCAN+SOC single point with density of states (16 atoms, 72 k-points, 576-point k-mesh for the density of states): 2.8 min on 16 vCPUs (AMD EPYC).", "Together these used 4.1 vCPU-hours."]}}